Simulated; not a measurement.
{"formula": "Au2(SeO3)2(SeO4)", "space_group": "Cmc2_1", "property": "Bader charges", "method": {"name": "r²SCAN+rVV10, with Bader's analysis of the density", "program": "our DFT code", "known_error": "In our tests on over 100 crystals, our DFT code's and VASP's mean charges of an element differed by 0.01 e in the median, and by about 0.3 e at most, in perchlorates, where our DFT code's match a calculation with all the electrons."}, "notes": ["Sites are numbered by element in the order of the structure's list, and are given only where an element's atoms differ by 0.05 e or more.", "A Bader charge is not an oxidation state: in a salt it's usually smaller, and in an alloy it also counts how the atoms share the space.", "Our own script averages the atoms' charges, and gives any maximum of the density on a bond between two like atoms of a non-metal or metalloid to those atoms.", "The values leave out spin–orbit coupling.", "The remaining notes are on the crystal's structure and ground state.", "In our tests on compounds of Rh, Ir, Pd, Pt or Au with oxygen or a halogen, the gap in r²SCAN+rVV10 was typically 30 to 50% narrower than HSE06's, which may itself be too wide."], "structure": {"cell": {"a": 16.738, "b": 6.293, "c": 8.269}, "sites": [["Au", "8b", 0.1597, 0.0324, 0], ["Se", "4a", 0, 0.1351, 0.6558], ["Se", "8b", 0.1605, 0.4587, 0.3785], ["O", "4a", 0, 0.2349, 0.476], ["O", "4a", 0, 0.2897, 0.8111], ["O", "8b", 0.0793, 0.0362, 0.1783], ["O", "8b", 0.1533, 0.3461, 0.0219], ["O", "8b", 0.1698, 0.2776, 0.535], ["O", "8b", 0.2402, 0.0287, 0.8212]], "relaxed_in": "r²SCAN+rVV10", "starting_structure": "a measured one from the Crystallography Open Database"}, "values": {"mean_charges_e": {"Au": 1.33, "Se": 2.37, "O": -0.98}, "charges_of_unlike_sites_e": {"Se1": 2.87, "Se2": 2.12, "O1": -1.04, "O2": -1.03, "O3": -0.96, "O4": -0.98, "O5": -0.96, "O6": -0.97}, "mean_basin_volumes_Å3": {"Au": 16.8, "Se": 13.0, "O": 14.2}}, "ground_state": {"method": "r²SCAN+rVV10", "program": "our DFT code", "energy_above_hull_meV_per_atom": 8, "magnetic_order": "none"}, "run_times": {"this_property": ["Our DFT code, r²SCAN+rVV10 single point with Bader charges (30 atoms, 96 k-points): 28 s on 16 vCPUs (AMD EPYC)."]}}